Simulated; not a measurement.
{"formula": "BaZnP14", "space_group": "Pnma", "property": "electric field gradients and quadrupole couplings", "method": {"name": "r²SCAN", "program": "dft", "known_error": "In our tests on 74 crystals, 83 quadrupole couplings of various elements lay typically 10% from the measured ones, and within 25% four times in five, though small ones can be far off."}, "notes": ["The gradients are for atoms at rest. Vzz is the tensor's principal value of largest size. A coupling is the size of eQVzz/h, for the isotope's tabulated quadrupole moment Q (Stone, IAEA, INDC(NDS)-0833, 2021). A site's number counts its element's sites in the structure's order.", "The remaining notes are on the crystal's structure and ground state.", "The gap in r²SCAN is typically 20 to 30% too narrow, by our tests."], "caution": "Some of these results are doubtful; see the notes after them.", "values": {"sites": {"Ba": {"Vzz_1e21_V_per_m2": 6.48, "asymmetry": 0.8, "isotope": "137Ba", "quadrupole_coupling_size_MHz": 37.0, "highest_NQR_line_MHz": 20.4}, "Zn": {"Vzz_1e21_V_per_m2": -2.87, "asymmetry": 0.16, "Vzz_axis": "at 16° to its shortest bond (to P)", "isotope": "67Zn", "quadrupole_coupling_size_MHz": 8.45, "highest_NQR_line_MHz": 2.52}, "P1": {"Vzz_1e21_V_per_m2": -9.64, "asymmetry": 0.33}, "P2": {"Vzz_1e21_V_per_m2": -10.3, "asymmetry": 0.49}, "P3": {"Vzz_1e21_V_per_m2": -9.35, "asymmetry": 0.28}, "P4": {"Vzz_1e21_V_per_m2": -11.1, "asymmetry": 0.54}, "P5": {"Vzz_1e21_V_per_m2": -10.0, "asymmetry": 0.11}, "P6": {"Vzz_1e21_V_per_m2": -8.83, "asymmetry": 0.3}, "P7": {"Vzz_1e21_V_per_m2": -8.41, "asymmetry": 0.27}, "P8": {"Vzz_1e21_V_per_m2": -11.4, "asymmetry": 0.86}, "P9": {"Vzz_1e21_V_per_m2": -10.1, "asymmetry": 0.16}}}, "structure": {"cell": {"a": 12.917, "b": 9.882, "c": 10.828}, "sites": [["Ba", "4c", 0.206, 0.25, 0.056], ["Zn", "4c", 0.3248, 0.25, 0.4938], ["P", "4c", 0.0636, 0.25, 0.7225], ["P", "4c", 0.1797, 0.25, 0.3519], ["P", "4c", 0.4218, 0.25, 0.8932], ["P", "4c", 0.4707, 0.25, 0.3487], ["P", "8d", 0.033, 0.0782, 0.8493], ["P", "8d", 0.0651, 0.5873, 0.7158], ["P", "8d", 0.0786, 0.0804, 0.4111], ["P", "8d", 0.1344, 0.5593, 0.1259], ["P", "8d", 0.1719, 0.5802, 0.3211]], "relaxed_in": "r²SCAN", "starting_structure": "a guess, made by putting other elements into another crystal's structure, and relaxing or resizing it with learned potentials"}, "ground_state": {"method": "r²SCAN", "program": "dft", "energy_above_hull_meV_per_atom": 0, "magnetic_order": "none"}, "notes_on_the_results": {"notes": ["Where the asymmetry is near 1, Vzz's sign and axis say little."]}, "run_times": {"this_property": ["r²SCAN single point with electric field gradients (64 atoms, 36 k-points): 31 s on 16 vCPUs (AMD EPYC)."]}}